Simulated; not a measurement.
{"formula": "La2Ni2In", "space_group": "P4/mbm", "property": "shifts of the vibrations at Γ with pressure", "method": {"name": "harmonic modes at Γ, from force constants by perturbation theory in r²SCAN, in cells with 2% less and more volume, with the shape and atoms relaxed", "program": "The DFT code, with our own scripts for the modes and their slopes", "known_error": "In our only test on a metal, Sb, the slope was nearly twice the measured one, while in 14 insulators without moments, half of 62 measured slopes, all under 10 cm⁻¹ per GPa, were met within 0.4."}, "notes": ["A Grüneisen parameter is −d ln ν/d ln V, and a slope is that times the frequency over the bulk modulus, both at zero pressure and 0 K.", "Under 50 cm⁻¹ neither a Grüneisen parameter nor a slope counts as a value, since a small error in the forces can change them much.", "In our tests, two codes' Grüneisen parameters differed by up to 0.15 for lines above 170 cm⁻¹, and mostly by up to 0.4 for those from 90 to 150, and none under 90 was compared. For a line near 90 cm⁻¹ that pressure softens fast, they were −5.9 and −4.4.", "In our tests on 20 non-magnetic metals in r²SCAN, 1.5 times the k-points along each axis changed the highest line's Grüneisen parameter by 3% or less in 18, and by 10 and 14% in the other two.", "The k-points can move a metal's low modes far: in our tests a denser mesh raised one by half in one metal, and made a large imaginary one real in another.", "The remaining notes are on the crystal's structure and ground state.", "A real form can lie above another if it is made at high pressure or temperature. DFT can also misrank two forms, as r²SCAN puts rutile above anatase, and hcp Co above bcc."], "caution": "Some of these results are doubtful; see the notes after them.", "structure": {"cell": {"a": 7.615, "c": 3.889}, "sites": [["La", "4g", 0.1779, 0.6779, 0], ["Ni", "4h", 0.3834, 0.8834, 0.5], ["In", "2b", 0, 0, 0.5]], "relaxed_in": "r²SCAN", "starting_structure": "a calculated one from the Materials Project"}, "values": {"highest_mode_slope_cm-1_per_GPa": 1.9, "highest_mode_gruneisen_parameter": 0.9, "least_gruneisen_parameter_of_modes_from_50_cm-1": 0.4, "modes": [{"frequency_cm-1": 45, "symmetry": "Eu", "allowed_in": "infrared", "gruneisen_parameter": null, "slope_cm-1_per_GPa": null, "kinetic_energy_and_motion": "In 42%, Ni 35%, La 23%"}, {"frequency_cm-1": 59, "symmetry": "B1g", "allowed_in": "Raman", "gruneisen_parameter": 3.6, "slope_cm-1_per_GPa": 3.2, "kinetic_energy_and_motion": "Ni 99%"}, {"frequency_cm-1": 64, "symmetry": "B1u", "allowed_in": "neither Raman nor infrared", "gruneisen_parameter": 2.3, "slope_cm-1_per_GPa": 2.2, "kinetic_energy_and_motion": "La 79%, Ni 21%"}, {"frequency_cm-1": 71, "symmetry": "A1g", "allowed_in": "Raman", "gruneisen_parameter": 0.4, "slope_cm-1_per_GPa": 0.4, "kinetic_energy_and_motion": "La 86%"}, {"frequency_cm-1": 78, "symmetry": "Eg", "allowed_in": "Raman", "gruneisen_parameter": 1.5, "slope_cm-1_per_GPa": 1.7, "kinetic_energy_and_motion": "La 90%"}, {"frequency_cm-1": 80, "symmetry": "A2g", "allowed_in": "neither Raman nor infrared", "gruneisen_parameter": 3.0, "slope_cm-1_per_GPa": 3.6, "kinetic_energy_and_motion": "Ni 100%"}, {"frequency_cm-1": 86, "symmetry": "Eu", "allowed_in": "infrared", "gruneisen_parameter": 2.0, "slope_cm-1_per_GPa": 2.5, "kinetic_energy_and_motion": "Ni 77%, La 17%"}, {"frequency_cm-1": 88, "symmetry": "B1g", "allowed_in": "Raman", "gruneisen_parameter": 1.6, "slope_cm-1_per_GPa": 2.1, "kinetic_energy_and_motion": "La 99%"}, {"frequency_cm-1": 89, "symmetry": "Eu", "allowed_in": "infrared", "gruneisen_parameter": 3.4, "slope_cm-1_per_GPa": 4.5, "kinetic_energy_and_motion": "In 60%, Ni 36%"}, {"frequency_cm-1": 97, "symmetry": "A1u", "allowed_in": "neither Raman nor infrared", "gruneisen_parameter": 1.4, "slope_cm-1_per_GPa": 2.0, "kinetic_energy_and_motion": "In 100%"}, {"frequency_cm-1": 98, "symmetry": "B1u", "allowed_in": "neither Raman nor infrared", "gruneisen_parameter": 1.5, "slope_cm-1_per_GPa": 2.2, "kinetic_energy_and_motion": "Ni 79%, La 21%"}, {"frequency_cm-1": 103, "symmetry": "A2g", "allowed_in": "neither Raman nor infrared", "gruneisen_parameter": 1.4, "slope_cm-1_per_GPa": 2.2, "kinetic_energy_and_motion": "La 100%"}, {"frequency_cm-1": 105, "symmetry": "A2u", "allowed_in": "infrared", "gruneisen_parameter": 1.5, "slope_cm-1_per_GPa": 2.4, "kinetic_energy_and_motion": "Ni 55%, In 45%"}, {"frequency_cm-1": 107, "symmetry": "Eg", "allowed_in": "Raman", "gruneisen_parameter": 1.5, "slope_cm-1_per_GPa": 2.5, "kinetic_energy_and_motion": "Ni 90%"}, {"frequency_cm-1": 114, "symmetry": "A2u", "allowed_in": "infrared", "gruneisen_parameter": 2.3, "slope_cm-1_per_GPa": 3.9, "kinetic_energy_and_motion": "La 45%, In 33%, Ni 22%"}, {"frequency_cm-1": 120, "symmetry": "Eu", "allowed_in": "infrared", "gruneisen_parameter": 1.4, "slope_cm-1_per_GPa": 2.5, "kinetic_energy_and_motion": "La 41%, In 32%, Ni 27%"}, {"frequency_cm-1": 124, "symmetry": "B2g", "allowed_in": "Raman", "gruneisen_parameter": 1.3, "slope_cm-1_per_GPa": 2.4, "kinetic_energy_and_motion": "La 51%, Ni 49%"}, {"frequency_cm-1": 138, "symmetry": "Eu", "allowed_in": "infrared", "gruneisen_parameter": 1.6, "slope_cm-1_per_GPa": 3.2, "kinetic_energy_and_motion": "La 61%, In 38%"}, {"frequency_cm-1": 141, "symmetry": "B2g", "allowed_in": "Raman", "gruneisen_parameter": 0.5, "slope_cm-1_per_GPa": 1.1, "kinetic_energy_and_motion": "Ni 51%, La 49%"}, {"frequency_cm-1": 142, "symmetry": "A1g", "allowed_in": "Raman", "gruneisen_parameter": 0.9, "slope_cm-1_per_GPa": 1.9, "kinetic_energy_and_motion": "Ni 86%"}], "bulk_modulus_GPa": 67, "percent_change_of_axes_for_1_percent_of_volume": {"a": 0.35, "c": 0.31}}, "ground_state": {"method": "r²SCAN", "program": "dft", "energy_above_hull_meV_per_atom": 16, "magnetic_order": "none"}, "notes_on_the_results": {"notes": ["If it's really a metal, free electrons largely hide the infrared lines.", "A separate calculation of its harmonic spectrum, by frozen waves, found no imaginary mode at its own wavevectors.", "The remaining notes are on the crystal's structure and ground state.", "The crystal's relaxation began in space group Pbam with 10 atoms in the primitive cell, and ended within 0.03 Å of the higher symmetry of space group P4/mbm.", "The crystal lies 16 meV per atom above another structure of this formula, one built by analogy with a form of Sm₂Ni₂In, in space group Cmmm."]}, "run_times": {"this_property": ["r²SCAN relaxation in a fixed cell, 6 runs (10 atoms, 400 k-points): from 15 s (3 steps) to 26 s (1 step) on 16 vCPUs, summing to 2.0 min.", "r²SCAN DFPT Γ-point phonons with their ground state, 3 runs (10 atoms, 400 k-points): 40 to 51 min each on 16 vCPUs (Intel Xeon), summing to 2.3 h.", "Together these used 37 vCPU-hours."]}}